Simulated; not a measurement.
{"formula": "C17H19Co", "space_group": "P2_1", "property": "spin–orbit splittings at the band edges", "method": {"name": "r²SCAN with spin–orbit coupling", "program": "dft", "known_error": "In our tests on 11 semiconductors with no atom heavier than tellurium, r²SCAN's split-off energies were typically 5% under the measured ones (in Carrier and Wei, arXiv:cond-mat/0403409), while its gaps are usually too narrow, and its spin splittings have had only one test against measurement (Sakano et al., arXiv:1205.3005)."}, "notes": ["The bands, and so the gap, were made self-consistent with spin–orbit coupling, with no atom moved.", "Coordinates of k are in the reciprocal axes of the conventional cell.", "The remaining notes are on the crystal's structure and ground state.", "In a crystal of molecules, the gap in r²SCAN+rVV10 was typically 35 to 45% narrower than by G₀W₀ in our tests."], "structure": {"cell": {"a": 6.934, "b": 7.703, "c": 12.315, "beta": 101.95}, "sites": [["Co", "2a", 0.0649, 0.0016, 0.2875], ["C", "2a", 0.0364, 0.486, 0.9713], ["C", "2a", 0.0494, 0.0825, 0.1245], ["C", "2a", 0.0504, 0.2655, 0.2757], ["C", "2a", 0.0622, 0.2753, 0.704], ["C", "2a", 0.0738, 0.6917, 0.8214], ["C", "2a", 0.0817, 0.3904, 0.6123], ["C", "2a", 0.1311, 0.8828, 0.4292], ["C", "2a", 0.1505, 0.7686, 0.3366], ["C", "2a", 0.203, 0.1923, 0.7964], ["C", "2a", 0.235, 0.5007, 0.013], ["C", "2a", 0.2467, 0.0905, 0.1889], ["C", "2a", 0.2469, 0.206, 0.2792], ["C", "2a", 0.2484, 0.4604, 0.5676], ["C", "2a", 0.2649, 0.949, 0.5304], ["C", "2a", 0.2789, 0.7027, 0.8676], ["C", "2a", 0.3138, 0.6736, 0.3022], ["C", "2a", 0.3557, 0.6101, 0.9618], ["H", "2a", 0.0055, 0.3545, 0.3335], ["H", "2a", 0.0546, 0.9014, 0.9899], ["H", "2a", 0.1271, 0.1447, 0.8599], ["H", "2a", 0.2015, 0.5719, 0.5138], ["H", "2a", 0.2026, 0.0648, 0.5613], ["H", "2a", 0.2779, 0.0819, 0.7669], ["H", "2a", 0.2891, 0.8522, 0.5973], ["H", "2a", 0.2857, 0.6602, 0.212], ["H", "2a", 0.3065, 0.3622, 0.5182], ["H", "2a", 0.3015, 0.4263, 0.0859], ["H", "2a", 0.3166, 0.284, 0.8358], ["H", "2a", 0.3307, 0.5427, 0.3373], ["H", "2a", 0.3701, 0.5014, 0.6342], ["H", "2a", 0.3723, 0.0208, 0.1717], ["H", "2a", 0.3733, 0.7843, 0.8288], ["H", "2a", 0.3745, 0.2384, 0.3427], ["H", "2a", 0.4087, 0.9835, 0.5137], ["H", "2a", 0.4537, 0.7414, 0.329], ["H", "2a", 0.5121, 0.6184, 0.9976]], "relaxed_in": "r²SCAN+rVV10", "starting_structure": "a measured one from the Crystallography Open Database"}, "values": {"r²SCAN_gap_without_the_coupling_eV": 2.45, "r²SCAN_gap_with_the_coupling_eV": 2.44, "valence_top_at": "near k = (0.25, 0, 0)", "conduction_bottom_at": "near k = (0.25, 0, 0)", "valence_spin_splitting_meV": 3, "conduction_spin_splitting_meV": 2}, "ground_state": {"method": "r²SCAN+rVV10", "program": "dft", "energy_above_hull_meV_per_atom": 171, "magnetic_order": "none"}, "notes_on_the_results": {"notes": ["Without the coupling, neither edge is a threefold level that lies clear of the other bands, so no split-off energy is given.", "Spins at the valence edge: the band's two branches lie 3.0 meV apart. The edge is a valley away from the k-points at which time reversal makes them meet, so it has no linear coefficient.", "Spins at the conduction edge: the band's two branches lie 1.6 meV apart. The edge is a valley away from the k-points at which time reversal makes them meet, so it has no linear coefficient.", "The remaining notes are on the crystal's structure and ground state.", "Its volume ends 6% smaller than in the measured structure from which it began. The calculation leaves out thermal and zero-point expansion."]}, "run_times": {"this_property": ["r²SCAN single point, 2 runs (74 atoms): 11 s (16 k-points) and 50 s (75 k-points) on 16 vCPUs (Intel Xeon).", "r²SCAN single point with band energies, 2 runs (74 atoms, 16 k-points): 44 s (bands at 28 k-points) and 54 s (bands at 69 k-points) on 16 vCPUs (Intel Xeon).", "r²SCAN+SOC single point with band energies (74 atoms, 16 k-points, with a search for the band edges over many further k-points): 4.1 min on 16 vCPUs (Intel Xeon).", "Together these used 1.8 vCPU-hours."]}}